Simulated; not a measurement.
{"title": "Selective deposition: a molecule's loss from a full layer of OctSH [1-octanethiol] on bare W(110), by H₂ [hydrogen]", "notation": "A star marks what is bound to the surface. Where an atom or a bond is called the face's, it may be the layer's.", "scope": "Only a few sorts of loss were searched, and “the by-product” is whatever leaves the layer. The co-reactant has to react within the layer. Any that splits elsewhere on the metal and diffuses in is left out. No other isomer of what leaves was searched.", "series": [{"series": "Selective deposition: a molecule's loss from a layer of OctSH [1-octanethiol] on each surface, by H₂ [hydrogen]", "what_changes": "the surface"}, {"series": "Selective deposition: a molecule's loss from a layer of each inhibitor on bare W(110), by H₂ [hydrogen]", "what_changes": "the inhibitor"}, {"series": "Selective deposition: a molecule's loss from a layer of OctSH [1-octanethiol] on bare W(110), by each co-reactant", "what_changes": "the co-reactant"}], "method": {"slab": "The slab was cut from the bulk crystal, with 4 atomic layers. The lowest 2 are held at the bulk's places. Its pattern was then repeated in a wider cell. It carries a layer of C₈H₁₇S from OctSH, held by S–W bonds (OctSH → C₈H₁₇S* + ½ H₂), with 9 in the cell, or 6.1 per nm². Learned potentials proposed that packing, and it's full by our own criterion. For each sort of loss up to three molecules were tried, from the half that the potential finds better held (or the nearest pairs, for a disulfide), and the easiest is given. A weaker one may go sooner, and the last ones later. For this record DFT relaxed all but the 42 held atoms of the slab's 318 (W₈₄C₇₂H₁₅₃S₉), in a periodic cell of 12.94 by 12.94 Å at 118° (1.48 nm²) that is 35 Å high.", "dft": "Plane-wave PAW DFT, with a cutoff of 510 eV (around which the plane waves fade out), a 2×2 mesh of k-points shifted from Γ by 0.5 and 0.5 of a step, Gaussian smearing of 0.2 eV and a dipole correction. Each gas is one molecule in a box, at the same cutoff. Structures were converged on r²SCAN+rVV10's own forces, to 0.03 eV/Å unless a doubt says otherwise, by our optimiser, in which a learned potential only chooses the next point. Each energy is then a single point with a search for lower electronic states, magnetic ones included. The values in optB88-vdW, rev-vdW-DF2 and RPBE are such single points on r²SCAN+rVV10's structures, and not those methods' own minima or saddles. RPBE has no dispersion term, so can put a state that dispersion binds, as it does a large adsorbed molecule, far too high.", "search_for_poses": "The bound state is the lowest unreacted one that the searches for reactions met, so only places near the reacting sites were tried.", "search_for_reactions": "The sorts of reaction were chosen by rule, from the molecule's groups and the face's sites. Each was searched with the potential PET-MAD (PET-MAD-S 1.6, learned from r²SCAN without spin), with D3(BJ) added, from many docked starts at a few sites of each kind, by climbing from half-made bonds and by driving them. DFT followed the likeliest paths of the likeliest sorts, going by their tops and by how firmly their products are held. A product is its own path's, and a lower one may lie at another site. A saddle has a negative curvature in DFT, and was followed down on both sides. No barrier was searched for between the gas, the bound state and a path's own start. A lower path, or another reaction altogether, may exist.", "warnings": "The optimiser's points go through the program's interface for dynamics, which can warn of a trajectory's energy whenever the search jumps to an unrelated structure. A real change of electronic state at a given structure shows against its single point, and is then listed as a doubt.", "states": "All of these are r²SCAN+rVV10's, unless a key names another method. An atom's number is its place in the cell, and a bonded neighbour is any atom within about 1.3 times the sum of the covalent radii, which at a saddle can be a mere contact. Energies count from the surface before the step, with any arriving gas far away. An imaginary wavenumber is from DFT's curvature along a direction that the optimiser's model gave, so its size is a lower limit. Where a molecule has no bound empty level, its LUMO is a state of its box. The dipole is the whole cell's, and is positive where its positive end is on top. Lists of vibrations hold the other atoms still, and so can give a smaller imaginary one. Positions are those of the molecule and the atoms that hold it, with the vacuum along +z."}, "known_errors": ["This method's transition states missed our check against measurements: r²SCAN+rVV10 put 18 of 19, mostly of small molecules on silicon and metals, lower against the gas than experiments do, and was off by 0.38 eV on average (76% of their mean size, or 3.7 decades in a rate at 250 °C), and rev-vdW-DF2 by 0.30 eV (59%). A second check judged r²SCAN+rVV10's mean errors by pass marks that we fixed beforehand. Its measurements are mostly of small molecules, and its desorptions mostly of weakly bound ones, near 200 K. The 55 free-energy barriers to desorption from metals were 22% off, mostly too high, which passes, but is no better than guessing one value for all (rev-vdW-DF2 was 30% off, mostly too low, and misses). Without Au and Ag r²SCAN+rVV10's error is 32%, which would miss. The 31 on bare oxides and graphite were 18% off, which passes (rev-vdW-DF2 was 29% off, and misses). The 20 prefactors of desorption were 1.5 decades off, mostly too high, which only just passes, but is no better than guessing one value for all. The 16 free-energy barriers to a first reaction on metals were 26% off, mostly too low, which misses (rev-vdW-DF2 was 26% off, mostly too low, and misses). The 14 free-energy barriers to a layer's decomposition on metals were 51% off, mostly too high, which misses, and is no better than guessing one value for all (rev-vdW-DF2 was 50% off, and misses). The worst was four times too high, in a perfect layer that left its fragments no free site, and 3 more layers gave no value. The 10 chances that a precursor reacts at a collision were 4.2 decades off, too high in 8, which misses, and is no better than guessing one value for all (rev-vdW-DF2 was 4.0 decades off, too high in 8, and misses). About half of those references are our estimates from the dose that saturates a face, whereas the calculation is for its best site. The 12 chances that H₂ or CH₄ reacts at a collision with a metal were 1.6 decades off, too high in 12, which passes (rev-vdW-DF2 was 1.0 decades off, too high in 10, and passes). The 43 full layers' densities were 27% off, which misses. On metals the outcome was right for 42 of 43 molecules that react on heating, and 18 of 27 that leave whole, which misses. Another 5 of its slowest cases hadn't ended. No rate was checked for a precursor of Mo, Ru or Hf, on a native oxide, or for any precursor on a layer.", "Outside the rates, energies are electronic ones, extrapolated to no smearing, with no zero-point, thermal or entropy terms and no spin–orbit coupling. They hold for this slab and coverage, and the slab's size wasn't varied for this case.", "The layer is one small, perfect patch, and its neighbours' rearranging adds noise to every energy. A molecule beside a gap, a step or an earlier loss may go much sooner. One that has made further bonds to the face or to its neighbours, which this layer leaves out, may go much later.", "These are calculated steps on ideal slabs, and no forecast of whether or where a film grows, even where the methods agree. A rule that we built on such steps called 22 of 50 published cases of selective deposition rightly (44%), where always saying “no selectivity” gets 25."], "reactions": [{"sort": "the group's replacement by the co-reactant", "equation": "C₈H₁₇S* + H₂ → OctSH + H*", "reacting_bonds": {"where_the_path's_search_began": "at a W atom bonded to one S and ten W, for the third molecule that was tried", "bonds_to_form": ["H320–S275"], "bonds_to_break": ["H319–H320"], "pairs_that_the_search_drew_together": ["H319–W76"], "bonds_free_to_break_or_stay": ["S275–W75", "S275–W76", "S275–W80"]}, "outcome": "Two saddles were found on the path.", "values": [{"quantity": "energy of the highest saddle, from the reactants apart", "eV": {"r²SCAN+rVV10": 0.79, "optB88-vdW": 0.83, "rev-vdW-DF2": 0.8, "RPBE": 1.18}, "agreement": "The slab's 3 methods with dispersion agree on the sign, and span 0.04 eV, or 5% of r²SCAN+rVV10's value. RPBE, without dispersion, has the same sign as r²SCAN+rVV10."}, {"quantity": "largest rise to a saddle on the path itself, between the two states that give it in r²SCAN+rVV10", "definition": "The energy of saddle 2 less that of intermediate 1. It's the path's largest rise from a minimum to a later saddle.", "eV": {"r²SCAN+rVV10": 1.89, "optB88-vdW": 1.74, "rev-vdW-DF2": 1.74, "RPBE": 1.66}, "agreement": "The slab's 3 methods with dispersion span 0.15 eV, or 8% of r²SCAN+rVV10's value."}, {"quantity": "reaction energy with all the products on the surface, from the reactants apart"}, {"quantity": "reaction energy with the by-product in the gas, from the reactants apart"}, {"quantity": "desorption energy of the by-product, which includes the surface's relaxation afterwards, with no barrier searched for", "eV": {"r²SCAN+rVV10": 2.3, "optB88-vdW": 2.42, "rev-vdW-DF2": 2.02, "RPBE": -1.85}, "agreement": "The slab's 3 methods with dispersion agree on the sign, and span 0.40 eV, or 17% of r²SCAN+rVV10's value. RPBE, without dispersion, has the opposite sign to r²SCAN+rVV10."}], "states": [{"state": "the path's start", "is": "a minimum", "energy_eV": 0.36, "lengths_Å": {"H320–S275": 3.74, "H319–H320": 0.75, "H319–W76": 4.45, "S275–W75": 2.52, "S275–W76": 2.46, "S275–W80": 2.48}, "bonded_neighbours_Å": {"W75": "S275 2.52, 10 W at 2.69 to 3.16", "W76": "S275 2.46, 10 W at 2.68 to 3.16", "W80": "S275 2.48, 10 W at 2.68 to 3.17", "S275": "C274 1.88, W76 2.46, W80 2.48, W75 2.52", "H319": "H320 0.75", "H320": "H319 0.75"}, "bader_charges_e": {"W75": 0.24, "W76": 0.17, "W80": 0.17, "S275": -0.68, "H319": -0.05, "H320": 0.03, "sum over the atoms from the gas": -0.02}, "work_function_eV": 2.92, "dipole_e_Å": 1.74}, {"state": "saddle 1", "is": "a saddle", "energy_eV": 0.79, "lengths_Å": {"H320–S275": 2.89, "H319–H320": 0.77, "H319–W76": 2.54, "S275–W75": 2.42, "S275–W76": 2.56, "S275–W80": 2.46}, "angles_deg": {"H319–H320–S275": 50, "W75–S275–H320": 118, "W76–S275–H320": 52, "W80–S275–H320": 105}, "imaginary_wavenumber_per_cm": 440, "bonded_neighbours_Å": {"W75": "S275 2.42, 10 W at 2.67 to 3.16", "W76": "S275 2.56, 10 W at 2.72 to 3.17", "W80": "S275 2.46, 10 W at 2.68 to 3.16", "S275": "C274 1.86, W75 2.42, W80 2.46, W76 2.56", "H319": "H320 0.77", "H320": "H319 0.77"}, "bader_charges_e": {"W75": 0.27, "W76": 0.19, "W80": 0.18, "S275": -0.66, "H319": -0.04, "H320": -0.04}, "work_function_eV": 2.87, "dipole_e_Å": 1.79}, {"state": "intermediate 1", "is": "a minimum", "energy_eV": -1.28, "lengths_Å": {"H320–S275": 2.91, "H319–H320": 2.73, "H319–W76": 1.96, "S275–W75": 2.45, "S275–W76": 2.49, "S275–W80": 2.49}, "bonded_neighbours_Å": {"W75": "S275 2.45, 10 W at 2.68 to 3.16", "W76": "H320 1.89, H319 1.96, S275 2.49, 10 W at 2.68 to 3.23", "W80": "S275 2.49, 10 W at 2.67 to 3.18", "S275": "C274 1.86, W75 2.45, W80 2.49, W76 2.49", "H319": "W72 1.87, W76 1.96, W73 2.06", "H320": "W76 1.89, W77 1.99, W81 2.02"}, "bader_charges_e": {"W75": 0.27, "W76": 0.46, "W80": 0.19, "S275": -0.66, "H319": -0.46, "H320": -0.46}, "work_function_eV": 2.89, "dipole_e_Å": 1.77, "other_bonds_since_the_reactants": "W72–H319, W73–H319, W76–H320, W77–H320 and W81–H320 formed"}, {"state": "saddle 2", "is": "a saddle", "energy_eV": 0.61, "lengths_Å": {"H320–S275": 1.43, "H319–H320": 2.55, "H319–W76": 1.96, "S275–W75": 2.39, "S275–W76": 2.81, "S275–W80": 2.47}, "angles_deg": {"H319–H320–S275": 117, "W75–S275–H320": 113, "W76–S275–H320": 55, "W80–S275–H320": 111}, "imaginary_wavenumber_per_cm": 67, "bonded_neighbours_Å": {"W75": "S275 2.39, 10 W at 2.68 to 3.15", "W76": "H319 1.96, 10 W at 2.66 to 3.23, S275 2.81", "W80": "S275 2.47, 10 W at 2.67 to 3.17", "S275": "H320 1.43, C274 1.86, W75 2.39, W80 2.47, W76 2.81", "H319": "W72 1.87, W76 1.96, W73 2.08", "H320": "S275 1.43"}, "bader_charges_e": {"W75": 0.22, "W76": 0.18, "W80": 0.12, "S275": -0.35, "H319": -0.47, "H320": -0.06}, "work_function_eV": 2.79, "dipole_e_Å": 1.85, "other_bonds_since_the_reactants": "W72–H319 and W73–H319 formed"}, {"state": "the path's end", "is": "a minimum", "lengths_Å": {"H320–S275": 1.37, "H319–H320": 2.95, "H319–W76": 1.95, "S275–W75": 2.4, "S275–W76": 3.1, "S275–W80": 2.46}, "bonded_neighbours_Å": {"W75": "S275 2.40, 10 W at 2.68 to 3.15", "W76": "H319 1.95, 10 W at 2.62 to 3.21", "W80": "S275 2.46, 10 W at 2.68 to 3.17", "S275": "H320 1.37, C274 1.85, W75 2.40, W80 2.46", "H319": "W72 1.86, W76 1.95, W73 2.15", "H320": "S275 1.37"}, "bader_charges_e": {"W75": 0.22, "W76": 0.15, "W80": 0.14, "S275": -0.28, "H319": -0.47, "H320": -0.04}, "work_function_eV": 2.75, "dipole_e_Å": 1.89, "other_bonds_since_the_reactants": "W72–H319 and W73–H319 formed"}, {"state": "the surface after the step", "is": "a minimum", "lengths_Å": {"H319–W76": 1.94}, "bonded_neighbours_Å": {"W75": "10 W at 2.66 to 3.13", "W76": "H319 1.94, 10 W at 2.66 to 3.21", "W80": "10 W at 2.64 to 3.18", "H319": "W72 1.85, W76 1.94"}, "bader_charges_e": {"W75": 0.03, "W76": 0.1, "W80": -0.01, "H319": -0.47}, "work_function_eV": 2.97, "dipole_e_Å": 1.7, "other_bonds_since_the_reactants": "W72–H319 formed"}, {"state": "the leaving gas", "is": "a molecule of C₈H₁₈S", "lengths_Å": {"H320–S275": 1.34}, "bonded_neighbours_Å": {"S275": "H320 1.34, C274 1.82", "H320": "S275 1.34"}, "bader_charges_e": {"S275": 0.0, "H320": -0.06}, "homo_lumo_gap_eV": {"r²SCAN+rVV10": 5.43}}], "vibrations_at_its_top": {"method": "r²SCAN+rVV10, harmonic, with imaginary wavenumbers written as negative", "moving_atoms": "C8H19SW", "zero_point_energy_less_the_reactants_eV": 0.1, "wavenumbers_per_cm": [3815, 3086, 3085, 3084, 3045, 3038, 3026, 3020, 3015, 3013, 3009, 3003, 2999, 2995, 2988, 2985, 2980, 2977, 1496, 1490, 1488, 1482, 1472, 1465, 1461, 1460, 1431, 1397, 1385, 1381, 1366, 1331, 1330, 1328, 1318, 1309, 1287, 1276, 1238, 1233, 1198, 1175, 1132, 1076, 1070, 1061, 1055, 1046, 1018, 1000, 994, 922, 898, 845, 772, 736, 725, 723, 683, 641, 636, 521, 489, 445, 397, 376, 293, 290, 272, 259, 210, 203, 199, 176, 159, 154, 144, 139, 136, 128, 116, 107, 92, 85, 83, 67, -438]}, "positions_Å": {"the surface after the step": "W72 1.78 11.99 12.69; W75 4.46 10.40 12.61; W76 4.30 13.10 12.64; W80 6.92 11.48 12.61; H319 2.71 13.20 13.75"}}], "notes_on_the_results": {"doubts": ["No bound state of the whole molecule was found."]}, "run_times": ["r²SCAN+rVV10 relaxation, with the learned potential PET-MAD choosing the steps, 9 runs (293 to 320 atoms): 477 to 2,016 s each on 16 vCPUs (AMD EPYC, Intel Xeon).", "r²SCAN+rVV10 single point, with a search for lower electronic states, 20 runs (293 to 320 atoms): 1,574 to 6,831 s each on 16 vCPUs (AMD EPYC, Intel Xeon).", "r²SCAN+rVV10 relaxation of a molecule in the DFT code, with the learned potential PET-MAD choosing the steps, 3 runs (2 to 27 atoms): 15 to 92 s each on 8 vCPUs (AMD EPYC, Intel Xeon).", "r²SCAN+rVV10 single point of a molecule in the DFT code, with a search for lower electronic states, 3 runs (2 to 27 atoms): 15 to 77 s each on 8 vCPUs (AMD EPYC, Intel Xeon).", "search for the step's paths with the learned potential PET-MAD and D3(BJ) (320 atoms): 11,344 s on 32 vCPUs (Intel Xeon).", "r²SCAN+rVV10 search for saddles and their ends in the DFT code, with the learned potential PET-MAD choosing the steps, 6 runs (320 atoms): 5,820 to 35,771 s each on 16 vCPUs (Intel Xeon).", "anneals by molecular dynamics, and relaxations with a learned potential, and not DFT, 2 runs (293 atoms): 30 to 85 s each on one shared H100.", "rev-vdW-DF2 single point of a molecule in the DFT code, with a search for lower electronic states, 3 runs (2 to 27 atoms): 9 to 71 s each on 8 vCPUs (AMD EPYC, Intel Xeon).", "optB88-vdW single point of a molecule in the DFT code, with a search for lower electronic states, 3 runs (2 to 27 atoms): 10 to 67 s each on 8 vCPUs (AMD EPYC, Intel Xeon).", "RPBE single point of a molecule in the DFT code, with a search for lower electronic states, 3 runs (2 to 27 atoms): 5 to 39 s each on 8 vCPUs (AMD EPYC, Intel Xeon).", "rev-vdW-DF2 single point, with a search for lower electronic states (318 atoms): 3,042 s on 16 vCPUs (Intel Xeon).", "optB88-vdW single point, with a search for lower electronic states (318 atoms): 1,180 s on 16 vCPUs (AMD EPYC).", "RPBE single point, with a search for lower electronic states (318 atoms): 3,011 s on 16 vCPUs (Intel Xeon).", "rev-vdW-DF2 single points on 6 structures in the DFT code, with a search for lower electronic states, 2 runs (320 atoms): 5,297 to 6,353 s each on 16 vCPUs (AMD EPYC, Intel Xeon).", "optB88-vdW single points on 6 structures in the DFT code, with a search for lower electronic states, 2 runs (320 atoms): 5,385 to 17,012 s each on 16 vCPUs (AMD EPYC, Intel Xeon).", "RPBE single points on 6 structures in the DFT code, with a search for lower electronic states, 2 runs (320 atoms): 5,005 to 6,297 s each on 16 vCPUs (AMD EPYC, Intel Xeon).", "r²SCAN+rVV10 force constants by finite differences in the DFT code, 10 runs (293 to 320 atoms): 440 to 6,157 s each on 16 vCPUs (AMD EPYC, Intel Xeon).", "r²SCAN+rVV10 force constants by finite differences in the DFT code, 2 runs (2 to 27 atoms): 29 to 1,678 s each on 8 vCPUs (AMD EPYC)."]}